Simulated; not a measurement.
{"formula": "ZrNiAl5", "space_group": "P4/mmm", "property": "relaxed structure and formation energy", "method": {"name": "r²SCAN", "program": "dft", "known_error": "On alloys and other crystals with few anions or none in our tests, it missed measured formation enthalpies by 0.05 eV per atom and volumes by 1.5% on average. Its competing phases and elements may have used any of our builds. Put on one zero, their energies agreed within 0.13 meV per atom in nine of ten, but about one magnetic run in fifty ended in another state."}, "notes": ["A learned potential took the relaxation's first steps, and DFT finished it. No distortion of lower symmetry was looked for, except any that an order of spins or orbitals brings, so the crystal may be unstable against one.", "The hull is built from a list of measured and predicted phases of these elements, in the same method. Most of those were relaxed by a learned potential and then loosely by DFT, which in a few left the potential's cell as it was.", "In our tests the cohesive energies of 22 transition metals missed by 0.4 eV per atom on average, and a compound carries its elements' errors in proportion.", "The states at the Fermi level are averaged over about 0.1 eV.", "A label such as Al1 counts that element's sites, in the structure's order.", "The formation energy is relative to ω-Zr (lower in r²SCAN than its usual form), ferromagnetic fcc Ni and fcc Al.", "Our list of phases has no other structure of this formula, so none was compared."], "values": {"formation_energy_eV_per_atom": -0.51, "energy_above_hull_meV_per_atom": 21, "cohesive_energy_eV_per_atom": 4.55, "band_gap_eV": 0.0, "states_at_fermi_level_per_eV_per_atom": 0.31, "unenhanced_sommerfeld_coefficient_mJ_per_K2_per_mol_of_atoms": 0.74, "density_g_per_cm3": 4.2, "volume_Å3_per_atom": 16.09, "magnetic_order": "none", "dimensions_of_bonding": 3, "is_polar": false, "nearest_neighbours_Å": {"Ni–Al": 2.44, "Al–Al": 2.62, "Zr–Al": 2.89}, "neighbours": {"Zr": "12 Al (8 at 2.89 and 4 at 2.90 Å)", "Ni": "8 Al at 2.44 Å [cube]", "Al1": "8 Al at 2.89 Å and 4 Zr at 2.90 Å [cuboctahedron]", "Al2": "2 Ni at 2.44 Å, 7 Al (1 at 2.62, 2 at 2.89 and 4 at 2.90 Å) and 2 Zr at 2.89 Å"}, "shortest_distances_of_other_pairs_Å": {"Zr–Ni": 3.34}, "lowest_mixture_of_other_formulas": [{"formula": "ZrAl3", "space_group": "I4/mmm", "share_of_atoms": 0.571, "formation_energy_eV_per_atom": -0.525, "structure_is_from": "the Materials Project"}, {"formula": "Ni2Al3", "space_group": "P-3m1", "share_of_atoms": 0.238, "formation_energy_eV_per_atom": -0.64, "structure_is_from": "the Materials Project"}, {"formula": "NiAl3", "space_group": "Pnma", "share_of_atoms": 0.191, "formation_energy_eV_per_atom": -0.412, "structure_is_from": "the Materials Project"}], "energy_above_that_mixture_meV_per_atom": 21}, "structure": {"cell": {"a": 4.108, "c": 6.677}, "sites": [["Zr", "1a", 0, 0, 0], ["Ni", "1b", 0, 0, 0.5], ["Al", "1c", 0.5, 0.5, 0], ["Al", "4i", 0, 0.5, 0.3036]], "relaxed_in": "r²SCAN", "before_relaxation": {"source": "a calculated one from the Alexandria database", "space_group": "P4/mmm", "cell": {"a": 4.146, "c": 6.674}, "sites": [["Zr", "1a", 0, 0, 0], ["Ni", "1b", 0, 0, 0.5], ["Al", "1c", 0.5, 0.5, 0], ["Al", "4i", 0, 0.5, 0.3023]]}}, "notes_on_the_results": {"notes": ["The relaxed crystal is itself among the listed phases, one from Alexandria.", "No lower state came from starting with parallel or opposed spins."]}, "run_times": {"relaxation_and_ground_state": ["The learned potential PET-OMat, first guess at the structure, which DFT may not use (7 atoms): 7 s on 4 vCPUs (Intel Xeon).", "r²SCAN single point, 10 runs: from 4 s (7 atoms, 294 k-points, light settings) to 20 s (14 atoms, 144 k-points, spin-polarised, light settings) on 4 vCPUs (AMD EPYC), summing to 1.8 min.", "r²SCAN relaxation (7 atoms, 384 k-points, 4 steps): 12 s on 4 vCPUs (AMD EPYC).", "r²SCAN single point with band energies (7 atoms, 384 k-points, bands at 193 k-points): 10 s on 4 vCPUs (AMD EPYC).", "Together these used 8.9 vCPU-minutes."]}}